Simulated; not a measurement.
{"formula": "NaMgH3", "space_group": "Pnma", "property": "Seebeck coefficient against doping and temperature", "of": {"carriers": "electrons"}, "method": {"name": "Boltzmann equation at a constant relaxation time, on r²SCAN's bands with spin–orbit coupling", "program": "The DFT code and BoltzTraP2 26.3.1", "known_error": "In our only tests with gaps over 1 eV in r²SCAN, on three oxides and TiCoSb, whose gaps reach 2.2 eV, it fell short of all 14 measured coefficients, typically by a third."}, "notes": ["BoltzTraP2 interpolated the bands from 158 k-points that symmetry leaves distinct, and misses further points near the edges by about 1 meV.", "Each mass is that of one parabolic band with as many electrons and the same conductivity or Seebeck coefficient.", "The values without an axis are for grains of all orientations side by side.", "While one sign of carrier conducts, the coefficient depends on how the relaxation time changes with energy, and not on its length. The second set of values has scattering in proportion to the density of states, which in doped crystals missed measurements by more, nearly always falling short, and sometimes had the wrong sign.", "Doping only moves the Fermi level in the static crystal's bands, which is crude at 10²¹ per cm³. Phonon drag and polarons are left out, and whether the crystal can be so doped or so heated isn't calculated.", "The remaining notes are on the crystal's structure and ground state.", "The gap in r²SCAN is typically 20 to 30% too narrow, by our tests."], "structure": {"cell": {"a": 5.414, "b": 7.604, "c": 5.333}, "sites": [["Na", "4c", 0.0317, 0.25, 0.494], ["Mg", "4a", 0, 0, 0], ["H", "4c", -0.0245, 0.25, 0.92], ["H", "8d", 0.2074, 0.5418, 0.7062]], "relaxed_in": "r²SCAN", "starting_structure": "a measured one, of the deuterated compound, from the Crystallography Open Database"}, "values": {"net_doping_per_cm3": [1e+18, 1e+19, 1e+20, 1e+21], "seebeck_coefficient_microvolt_per_K": {"300 K": [-435, -250, -114, -60], "600 K": [-570, -375, -202, -110], "900 K": [-662, -466, -281, -150]}, "seebeck_coefficient_with_scattering_by_density_of_states_microvolt_per_K": {"300 K": [-336, -152, -57, 17], "600 K": [-461, -268, -112, -6], "900 K": [-539, -343, -164, -35]}, "seebeck_coefficient_by_axis_microvolt_per_K": {"a": {"300 K": [-429, -244, -112, -61], "600 K": [-566, -372, -200, -106], "900 K": [-657, -460, -276, -141]}, "b": {"300 K": [-427, -242, -110, -68], "600 K": [-566, -372, -201, -120], "900 K": [-666, -469, -286, -159]}, "c": {"300 K": [-449, -264, -119, -52], "600 K": [-578, -382, -204, -106], "900 K": [-665, -468, -281, -152]}}, "conductivity_over_relaxation_time_1e18_per_ohm_m_s": {"300 K": [0.055, 0.54, 4.6, 37], "600 K": [0.047, 0.46, 4.4, 37], "900 K": [0.042, 0.41, 4.0, 35]}, "conductivity_over_relaxation_time_by_axis_1e18_per_ohm_m_s": {"a": {"300 K": [0.064, 0.61, 5.0, 41], "600 K": [0.051, 0.51, 4.7, 39], "900 K": [0.045, 0.45, 4.3, 36]}, "b": {"300 K": [0.051, 0.49, 4.0, 33], "600 K": [0.041, 0.4, 3.7, 33], "900 K": [0.036, 0.36, 3.5, 32]}, "c": {"300 K": [0.052, 0.51, 4.9, 38], "600 K": [0.048, 0.48, 4.6, 38], "900 K": [0.044, 0.43, 4.2, 36]}}, "fermi_level_above_the_conduction_band_bottom_eV": {"300 K": [-0.06, 0.01, 0.1, 0.33], "600 K": [-0.19, -0.07, 0.07, 0.31], "900 K": [-0.36, -0.18, 0.01, 0.27]}, "conductivity_mass_in_electron_masses": {"300 K": [0.51, 0.52, 0.61, 0.75], "600 K": [0.6, 0.61, 0.65, 0.77], "900 K": [0.68, 0.68, 0.7, 0.81]}, "seebeck_mass_in_electron_masses": {"300 K": [0.63, 0.68, 0.91, 2.0], "600 K": [0.91, 0.92, 1.0, 2.0], "900 K": [1.2, 1.2, 1.3, 2.0]}, "highest_power_factor_over_relaxation_time_1e10_W_per_m_K2_s": {"300 K": 13, "600 K": 44, "900 K": 79}, "doping_at_that_power_factor_per_cm3": {"300 K": 1e+21, "600 K": 1e+21, "900 K": 1e+21}, "seebeck_coefficient_at_that_power_factor_microvolt_per_K": {"300 K": -60, "600 K": -110, "900 K": -150}, "with_a_coefficient_of_at_least_100_microvolt_per_K": {"highest_power_factor_over_relaxation_time_1e10_W_per_m_K2_s": {"300 K": 6.0}, "doping_at_that_power_factor_per_cm3": {"300 K": 1e+20}, "seebeck_coefficient_at_that_power_factor_microvolt_per_K": {"300 K": -101}}, "gap_of_these_bands_eV": 4.14}, "ground_state": {"method": "r²SCAN", "program": "dft", "energy_above_hull_meV_per_atom": 0, "magnetic_order": "none"}, "notes_on_the_results": {"notes": ["The bands have a gap of 4.14 eV, against a gap of 4.14 eV without spin–orbit coupling.", "Within 0.3 eV of their bottom, the conduction bands have minima at Γ (one valley) and at Γ (one valley, 0.06 eV higher).", "The highest power factor is sought among the dopings of 10¹⁷ to 10²¹ per cm³ that give the coefficient the carriers' own sign, and leave the Fermi level within 0.5 eV of the gap. At 300, 600 and 900 K it is still rising at one of those limits. At 300 K its coefficient is under 100 μV/K in size, so the carriers' own conduction of heat would leave a poor thermoelectric."]}, "run_times": {"this_property": ["r²SCAN+SOC single point with band energies, 3 runs (20 atoms, 36 k-points): from 12 s (bands at 29 k-points) to 23 s (bands at 104 k-points) on 16 vCPUs (Intel Xeon), summing to 51 s.", "BoltzTraP2, band interpolation and Boltzmann transport (20 atoms, 8 bands, 158 irreducible k-points): 5 s on 4 vCPUs (AMD EPYC).", "BoltzTraP2, band interpolation and search for valleys (20 atoms, 8 bands, 158 irreducible k-points): 3 s on 4 vCPUs (AMD EPYC).", "Together these used 14 vCPU-minutes."]}}